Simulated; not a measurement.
{"formula": "CaCdInCl5", "space_group": "C2/c", "property": "orbital make-up of the electronic states", "method": {"name": "r²SCAN+rVV10, with Löwdin's projections of the states", "program": "our DFT code", "known_error": "In our tests on 61 crystals, our DFT code and VASP agreed within 0.05 eV on a centre and 1 point on a share nine times in ten, but another choice of orbitals often changes a share by 10 to 60% of itself, and typically moves a centre by 0.1 eV, or by 0.3 for an early metal's d and 0.7 for a metal's p."}, "notes": ["Our DFT code projects the states on free atoms' orbitals, made orthogonal by Löwdin's method, and our own script averages over energy, so counts and shares are approximate.", "A shell's centre is the mean energy of the middle 80% of its filled states, over all its element's atoms, and its marks are the means around their 10% and 90% points. Its count includes its share of the bonds, so a formally empty shell has one too.", "In our tests against measurement (in arXiv:1505.05245 and arXiv:2007.11150), r²SCAN put the d states of Zn and Cd 1.6 to 3.2 eV too high.", "Energies are from the valence-band top, and states are counted down to −17 eV. A shell may have gaps between its marks, so its centre is a mean and needn't be a level. Weight in a distant band can pull a mark far out, and the centre too.", "The shares of the highest filled and the lowest empty state are means over any states that are degenerate with them. Those within 0.3 eV can differ, since a flatter band nearby can outweigh that state.", "The empty d shell of Ca is projected on for the shares, and not for the counts.", "The d shell of Ca is wide enough to take in part of the neighbours' states, so its weight in the filled states can be too high.", "These states are calculated without spin–orbit coupling, which would split In 5p.", "The remaining notes are on the crystal's structure and ground state.", "The gap of a halide in r²SCAN+rVV10 is typically 25 to 35% too narrow, by our tests."], "caution": "Some of these results are doubtful; see the notes after them.", "structure": {"cell": {"a": 8.798, "b": 11.881, "c": 9.653, "beta": 110.96}, "sites": [["Ca", "4a", 0, 0, 0], ["Cd", "4e", 0, 0.3255, 0.25], ["In", "4e", 0, 0.6616, 0.25], ["Cl", "4e", 0, 0.9063, 0.25], ["Cl", "8f", 0.1301, 0.2053, 0.1137], ["Cl", "8f", 0.1902, 0.4296, 0.464]], "relaxed_in": "r²SCAN+rVV10", "starting_structure": "a calculated one from the Alexandria database"}, "values": {"filled_shells": {"Cd 4d": {"electrons_per_atom": 10.0, "centre_eV": -7.78, "lower_mark_eV": -7.9, "upper_mark_eV": -7.1}, "In 5s": {"electrons_per_atom": 2.0, "centre_eV": -1.77, "lower_mark_eV": -4.2, "upper_mark_eV": -0.2}, "In 5p": {"electrons_per_atom": 0.7, "centre_eV": null, "lower_mark_eV": null, "upper_mark_eV": -1.9}, "Cl 3p": {"electrons_per_atom": 5.7, "centre_eV": -2.49, "lower_mark_eV": -3.9, "upper_mark_eV": -1.7}}, "shares_within_0.3_eV_of_the_valence_band_top_percent": {"In 5s": 55, "Cl 3p": 40, "In 5p": 2, "Ca 3d": 1, "the rest": 2}, "shares_within_0.3_eV_of_the_conduction_band_bottom_percent": {"In 5p": 29, "Cl 3p": 14, "Ca 3d": 5, "In 5s": 1, "the rest": 51}, "shares_of_the_highest_filled_state_percent": {"In 5s": 55, "Cl 3p": 42, "In 5p": 2, "the rest": 1}, "shares_of_the_lowest_empty_state_percent": {"In 5p": 37, "Cl 3p": 10, "Ca 3d": 5, "In 5s": 2, "the rest": 47}}, "ground_state": {"method": "r²SCAN+rVV10", "program": "our DFT code", "energy_above_hull_meV_per_atom": 68, "magnetic_order": "none"}, "notes_on_the_results": {"notes": ["Part of In 5p lies far down, among the s bands, which pull its lower mark down to −14.9 eV, and can pull its centre too, which comes out at −5.14 eV, so neither is given as a value.", "The rest of the states lies in shells that aren't named, such as most elements' outer s, or in no orbital, as between the atoms. At the conduction-band bottom it is so large that the named shells are a poor description. Most metals' empty p shells aren't projected on, so their neighbours' counts and shares take in part of that weight."]}, "run_times": {"this_property": ["Our DFT code, r²SCAN+rVV10 single point with density of states, 2 runs (16 atoms, 48 k-points, 384-point k-mesh for the density of states): 41 to 53 s each on 16 vCPUs (Intel Xeon).", "Of these, the runs added for the analysis of the shells (methods run: r²SCAN+rVV10) used 14 vCPU-minutes.", "Of these, the runs added for the analysis of the band edges (methods run: r²SCAN+rVV10) used 11 vCPU-minutes.", "A calculation may also rest on runs that weren't added for it."]}}